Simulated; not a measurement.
{"formula": "CuMg2InS4", "space_group": "I-42m", "property": "surface energy and band edges", "of": {"face": "(0 0 1)", "termination": "half a plane of Mg, with 2 S at 1.43 Å beneath it as cut"}, "method": {"name": "r²SCAN on a slab", "program": "dft"}, "notes": ["Those differ slightly, which adds to the error of any difference between the runs, and can by itself fail a check.", "The cut leaves half of one plane on each side, and a face that ends in a whole plane can have very different values.", "The cut breaks 12.7 Mg–S (2.44 Å) bonds per nm², for the two new faces together.", "The slab is bare and stoichiometric. A learned potential (PET-OMat) chose its cut and starting positions, from which r²SCAN relaxed it.", "The remaining notes are on the crystal's structure and ground state.", "r²SCAN puts Cu's and Ag's filled d levels too high, so such a compound's gap is typically 0.6 to 1.1 eV too narrow, and can close."], "caution": "Some of these results are doubtful; see the notes after them.", "structure": {"cell": {"a": 5.609, "c": 11.159}, "sites": [["Cu", "2a", 0, 0, 0], ["Mg", "4d", 0, 0.5, 0.25], ["In", "2b", 0, 0, 0.5], ["S", "8i", 0.2385, 0.2385, 0.1223]], "relaxed_in": "r²SCAN", "starting_structure": "a calculated one, made by putting other elements into a structure from the Materials Project or the Crystallography Open Database and relaxing it with the learned potential PET-OMat", "slab": {"atoms": 48, "thickness_A": 16.7, "surface_cell": {"a": 7.93, "b": 7.93, "gamma": 90.0}}}, "values": {"surface_energy_J_per_m2": null, "ionisation_energy_eV": null, "electron_affinity_eV": null}, "ground_state": {"method": "r²SCAN", "program": "dft", "energy_above_hull_meV_per_atom": 28, "magnetic_order": "none"}, "notes_on_the_results": {"notes": ["More than 3.5 Å below the face, neighbouring atoms move 0.5 Å against each other as the slab relaxes, so it may no longer be a piece of this crystal. So its figures are unreliable, and none is given as a value."], "on_the_method": {"known_error": "None applies, since it gives no value."}}, "run_times": {"this_property": ["The learned potential PET-OMat, first guess at the structure, which DFT may not use (8 atoms): 10 s on 4 vCPUs (AMD EPYC).", "The learned potential PET-OMat, screening and relaxations of candidate slabs, 3 runs (at most 128 atoms): from 59 s (1 face) to 8.1 min (13 faces) on 16 vCPUs (AMD EPYC), summing to 11 min.", "r²SCAN single point, 9 runs: from 19 s (40 atoms, 9 k-points, cell with vacuum) to 2.5 min (64 atoms, 49 k-points, cell with vacuum) on 16 vCPUs (AMD EPYC), summing to 7.5 min.", "r²SCAN single point, 9 runs: from 9 s (8 atoms, 63 k-points) to 77 s (8 atoms, 1,200 k-points) on 4 vCPUs (AMD EPYC), summing to 4.7 min.", "r²SCAN relaxation in a fixed cell, 5 runs (cell with vacuum): from 19 s (24 atoms, 9 k-points, 5 steps) to 51 s (64 atoms, 6 k-points, 5 steps) on 16 vCPUs (AMD EPYC), summing to 2.7 min.", "r²SCAN single point with band energies, 2 runs (cell with vacuum): 42 s (40 atoms, 9 k-points, bands at 13 k-points) and 2.2 min (64 atoms, 8 k-points, bands at 18 k-points) on 16 vCPUs (AMD EPYC).", "r²SCAN single point with band energies (8 atoms, 75 k-points, bands at 1 k-point): 7 s on 4 vCPUs (AMD EPYC).", "HSE06 single point (8 atoms, 75 k-points): 13 s on 16 vCPUs (Intel Xeon Platinum 8175M).", "HSE06 single point, 3 runs (cell with vacuum): from 3.5 min (24 atoms, 4 k-points) to 17 min (48 atoms, 4 k-points) on 16 vCPUs (AMD EPYC), summing to 31 min.", "r²SCAN relaxation in a fixed cell, 2 runs (9 k-points, cell with vacuum): 3.2 min (48 atoms, 5 steps) and 9.9 min (64 atoms, 8 steps) on 16 vCPUs (AMD EPYC).", "r²SCAN single point, 2 runs (9 k-points, cell with vacuum): 44 s (48 atoms) and 2.4 min (64 atoms) on 16 vCPUs (AMD EPYC).", "r²SCAN single point (48 atoms, 4 k-points, cell with vacuum): 97 s on 4 vCPUs (AMD EPYC).", "r²SCAN single point with band energies (64 atoms, 9 k-points, bands at 16 k-points, cell with vacuum): 5.2 min on 16 vCPUs (AMD EPYC).", "Together these used 21 vCPU-hours.", "These runs were for 5 cuts of its faces together."]}}